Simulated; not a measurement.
{"formula": "BaSbO(BO3)", "space_group": "Pnma", "property": "point defect", "of": {"defect": "Si on B's site"}, "method": {"name": "r²SCAN supercell at one k-point, searched from several starting structures in PBEsol, corrected for its size, and set against HSE06's band edges", "program": "VASP 6.6.1, with our DFT code for the band edges and the permittivity, and pydefect 0.10.1 for the correction"}, "notes": ["The remaining notes are on the crystal's structure and ground state.", "The gap in r²SCAN is typically 20 to 30% too narrow, by our tests."], "caution": "Some of these results are doubtful; see the notes after them.", "structure": {"cell": {"a": 8.662, "b": 5.076, "c": 9.824}, "sites": [["Ba", "4c", 0.0063, 0.25, 0.1883], ["Sb", "4c", 0.1964, 0.25, 0.5523], ["B", "4c", 0.298, 0.25, 0.9511], ["O", "4c", 0.3036, 0.25, 0.0908], ["O", "4c", 0.4132, 0.25, 0.5802], ["O", "8d", 0.2061, 0.5101, 0.3856]], "relaxed_in": "r²SCAN", "starting_structure": "a guess, made by putting other elements into another crystal's structure, and relaxing or resizing it with learned potentials"}, "values": {"host_band_gap_eV": 4.83, "stable_charges": [1, 0, -1], "transition_levels": [{"charges": "+1/0", "above_valence_band_eV": 2.66, "below_conduction_band_eV": 2.18}, {"charges": "0/-1", "above_valence_band_eV": 4.56, "below_conduction_band_eV": 0.28}], "formation_energy_with_fermi_level_at_valence_band_top_eV": {"+1": -0.57, "0": 2.08, "-1": 6.64}, "formation_energy_with_fermi_level_in_mid_gap_eV": 1.84, "growth_for_these_energies": {"favours_the_defect": "most", "chemical_potentials_from_elements_at_0_K_eV": {"Si": -4.65, "B": -3.25}, "in_equilibrium_with": ["elemental Sb", "solid BaSb₂O₆ from the Materials Project", "solid BaSiO₃ from the Materials Project", "solid Ba₃Si₂B₆O₁₆ from the Materials Project"]}, "unpaired_electrons": {"+1": 0, "0": 1, "-1": 0}, "capture_of_a_carrier": {"charge_before": 0, "captures": "hole", "zero_phonon_line_eV": 2.66, "relaxation_energy_eV": 1.73, "mean_phonon_energy_meV": 37, "huang_rhys_factor": null, "classical_barrier_to_nonradiative_capture_eV": 0.12, "emission_peak_if_radiative_eV": 0.92, "emission_width_at_300_K_eV": 0.76}}, "ground_state": {"method": "r²SCAN", "program": "our DFT code", "energy_above_hull_meV_per_atom": 0, "magnetic_order": "none"}, "notes_on_the_results": {"notes": ["Charges from +1 to −1 were calculated, in a supercell of 56 atoms whose images lie 10.0 Å apart. There, at one mean-value k-point, away from Γ, VASP relaxed ten defect structures with PBEsol, and then, with r²SCAN, the best at each charge that the defect held. A relaxation stops, often at its first step in the second functional, once it is predicted to gain under 4 meV more in the first or 8 meV in the second, and that gain is counted. One that runs out of steps may have up to 50 meV left. The size correction (after Kumagai and Oba) uses a static permittivity of 7 to over 200 by axis.", "Aligned by the mean electrostatic potential, HSE06's valence-band top lies 0.50 eV below r²SCAN's, and its conduction-band bottom 0.27 eV above r²SCAN's, whose gap is 4.06 eV with the supercell's settings. These values leave out spin–orbit coupling, which narrows the ground state's gap by 0.02 eV. Unless it is said below, a deep level stays put while those edges move, so its depth changes by that edge's shift.", "At a charge of +1, it has 4 O at 1.62 to 1.70 Å, where B had 3 O at 1.38 Å, and lies 1.0 Å off the site. At a charge of 0, with one unpaired electron and 68% of the atoms' spin on one Sb, it has 4 O at 1.61 to 1.64 Å, where B had 3 O at 1.38 Å, and lies 0.6 Å off the site, and one O atom has moved 1.2 Å towards the defect's site. At a charge of −1, it has 3 O at 1.67 Å, where B had 3 O at 1.38 Å, and lies 0.7 Å off the site.", "At a charge of 0 the defect can capture a hole from the valence-band top, which frees 2.66 eV. The atoms then move, by 9.8 amu^½ Å in mass-weighted distance, and give 1.73 eV to phonons, so the emission peaks at 0.92 eV. Of that relaxation, 0.40 eV is the correction for the cell's size, mostly for the ions' polarisation beyond it. The motion and its forces are only those within the cell. By the forces that set off that motion, the phonons' mean energy is 37 meV, and so the Huang–Rhys factor is 47. That makes the band 0.60 eV wide at half its height in the cold, and 0.76 eV at 300 K. The two states' parabolas cross 0.12 eV up, which is the classical barrier to capture without light. Any error in HSE06's gap passes into these energies. Stiff modes rule the phonons' mean energy, and far softer ones the atoms' motion, so that Huang–Rhys factor can't be trusted. The hole is taken from its band's edge, though by this method it first traps itself in this crystal, by 1.02 eV, which would lower the zero-phonon line by as much. In our tests in GaN, this method's emission peaks were 0.15 to 0.9 eV too low.", "O₂ is taken as no richer than at 1000 K and 1 bar, and all else is at 0 K. With the Fermi level less than 0.57 eV above the valence-band top its energy is below zero, so it would form until it had pushed the Fermi level back. The supercell's shape and volume were held, and the strain around this Si reaches its images, so the formation energies may be too high or too low.", "By this method, the last electron at a charge of −1 is bound hardly more deeply, if at all, than one that traps itself in the perfect crystal, which gains 1.17 eV with its self-interaction avoided. So it may belong or pass to the host, and that charge may not be stable. Only the nearest neighbours are listed, so longer bonds may be left out. HSE06 often makes so wide a gap too narrow, by a few tenths of an eV or, in the widest, by over 2 eV, so levels may lie further from one edge or both than is given, and one just inside the true gap may be missed. The edges' error also passes into the formation energies of charged states, and of those with a shallow or localised carrier."], "on_the_method": {"known_error": "Twenty donors' levels were 0.15 eV from measured ones on average, but the seven deeper than 0.1 eV were 0.4 off and the worst 1.4; formation energies were 0.5 eV off for Schottky and Frenkel pairs, nearly all in halides, and a like calculation of neutral oxygen vacancies was 0.8 eV off."}}, "run_times": {"this_property": ["Our DFT code, r²SCAN single point (28 atoms, 24 k-points): 21 s on 4 vCPUs (Intel Xeon).", "Our DFT code, HSE06 single point with band energies (28 atoms, 18 k-points, bands at 3 k-points): 99 s on 16 vCPUs (Intel Xeon).", "Our DFT code, r²SCAN single point with band energies (28 atoms, 54 k-points, bands at 4 k-points): 33 s on 4 vCPUs (Intel Xeon).", "Our DFT code, r²SCAN DFPT Γ-point phonons, permittivity and Born charges with their ground state (28 atoms, 24 k-points, further k-points of its own for the field's response): 96 s on 16 vCPUs (Intel Xeon).", "pydefect, finite-size charge corrections, 10 runs: 3 to 6 s each on 4 vCPUs, summing to 42 s.", "Its runs, timed or not, include those on the perfect crystal, and any on an element, but not those behind its hull of competing phases."]}}